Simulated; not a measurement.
{"formula": "CdP4", "space_group": "P2_1/c", "property": "relaxed structure and ground state", "method": {"name": "LAK", "program": "VASP 6.6.1", "in_general": "The crystal is relaxed with density functional theory in VASP, a plane-wave PAW code, using LAK, a meta-GGA functional, with spin. DFT starts from a learned potential's guess (PET-MAD or PET-OMat) where that lies near the starting structure, and from the starting structure too where the guess goes far. A few collinear magnetic orders are tried wherever a moment survives, and the relaxation keeps the starting symmetry unless such an order lowers it. All this is at 0 K, for perfectly ordered crystals, without zero-point energy, spin–orbit coupling, a Hubbard U or long-range dispersion forces. VASP gives the energies, forces and stresses, and our own optimiser moves the atoms and the cell, with the stress corrected for the finite cutoff."}, "structure": {"cell": {"a": 5.391, "b": 5.24, "c": 7.738, "beta": 99.26}, "sites": [["Cd", "2a", 0, 0, 0], ["P", "4e", 0.2682, 0.2114, 0.7514], ["P", "4e", 0.4041, 0.5972, 0.1022]], "relaxed_in": "LAK", "starting_structure": "a measured one from the Crystallography Open Database", "before_relaxation": {"space_group": "P2_1/c", "cell": {"a": 5.27, "b": 5.19, "c": 7.66, "beta": 99.47}, "sites": [["Cd", "2a", 0, 0, 0], ["P", "4e", 0.259, 0.205, 0.75], ["P", "4e", 0.398, 0.603, 0.097]]}}, "values": {"volume_Å3_per_atom": 21.57, "density_g_per_cm3": 3.64, "formation_energy_eV_per_atom": -0.18, "band_gap_eV": 1.09, "least_direct_gap_eV": 1.28, "magnetic_order": "none"}, "measured": ["Measured at an unlisted temperature: a = 5.270 Å, b = 5.190 Å, c = 7.660 Å and β = 99.47° (Krebs et al., Zeitschrift für anorganische und allgemeine Chemie 285, 15, 1956; COD 1537549). The relaxed volume is 4.4% larger. In the measured cell, the relaxed fractional coordinates put every atom within 0.06 Å of its measured place."], "notes_on_the_results": {"notes": ["Relaxed CdP₄: space group P2_1/c, 10 atoms in the primitive cell, 21.57 Å³ per atom, 3.64 g/cm³", "Neighbours: Cd has 6 P (2 at 2.69, 2 at 2.81 and 2 at 3.04 Å) [CdP₆ octahedron, uneven bonds, angles 86 to 94°]. P1 has 2 P at 2.18 Å (108° apart) and 2 Cd at 2.69 and 2.81 Å. P2 has 3 P (2 at 2.18 and 1 at 2.27 Å) and 1 Cd at 3.04 Å.", "Formation energy: −0.180 eV per atom, from hcp Cd (space group P6_3/mmc) and black P (space group Cmce; measured enthalpies usually start from red P or else from white P, which lies higher).", "Magnetism: no moments survive from a start with parallel spins.", "Band gap (LAK): 1.09 eV, indirect, from Γ to a point near k = (0.12, 0, −0.23). At their nearest, the two edges' k-points lie 0.22 Å⁻¹ apart. The least direct gap is 1.28 eV, at a point near k = (0.04, 0, −0.02). Here k is in the reciprocal axes of the conventional cell."]}, "run_times": {"this_calculation": ["VASP, LAK single point, 2 runs (10 atoms): 2.1 min (24 k-points, spin-polarised, light settings) and 2.5 min (96 k-points) on 4 vCPUs.", "The learned potential PET-OMat, finite-difference Hessian to precondition DFT's relaxation (10 atoms): 12 s on 4 vCPUs (AMD EPYC).", "VASP, LAK relaxation (10 atoms, 24 k-points, 5 steps): 4.6 min on 4 vCPUs (Intel Xeon).", "VASP, LAK single point with band energies (10 atoms, 48 k-points, bands at 162 k-points): 12 min on 4 vCPUs (AMD EPYC).", "Together these used 87 vCPU-minutes."]}}